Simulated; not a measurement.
{"material": "ScNi2Si2", "space_group": "I4/mmm (139)", "method": "Plane-wave PAW DFT in our DFT code, on a perfect, fully ordered crystal, which may really be disordered, or stable only at another pressure or temperature. The main method, r²SCAN, relaxed it at 0 K within its space group, and searched its primitive cell for a lower electronic or magnetic state. Its Fermi surface is in r²SCAN, PBEsol, LAK (the meta-GGA of Lebeda, Aschebrock and Kümmel) and HSE06, all from that structure and any moments, with no further search. Spin–orbit coupling is left out unless it's named. The interpolated bands were cut into sheets at a row of energies, for a thermal mean at 295 K, and Chambers's formula was summed over the electrons' semiclassical orbits on them, without magnetic breakdown. Except in any section on phonons, the scattering isn't calculated. Every state is assumed to have either the same mean free path λ or the same relaxation time, whose size then cancels from the weak-field Hall coefficient.", "definitions": "The Hall tensor R is that of E = (R B) × J, and is negative for electrons. Its mean is a third of its trace. The Hall density is 1/|eR|, from that mean, and counts the carriers only for a single round pocket. ρλ is the resistivity times an equal path, and its mean is that of the mean conductivity. The Hall mobility is the size of the mean R over the mean resistivity, so in an anisotropic metal it mixes directions. It's left out where the anisotropy is extreme, or puts it above the mobility for every choice of axes. The ballistic conductance is per area of the named plane. x lies along a, y in the plane of a and b, and z at right angles to both.", "tests": "Our tests, as shares of a Hall tensor's largest component (or of 0.5e-10 m³/C, if that is more), for assumed scattering: in the main method, finer meshes and sheets moved about 4,000 metals' tensors at 0 K by a median 0.3%, about one in 100 by over 10%, and the worst by 56%. Our own sum over the triangles stands in for the orbits where the usual sheets failed, where ρλ differs over tenfold between directions, or where the tensors at 0 and 295 K lie very far apart. In PBEsol, VASP with BoltzTraP2 repeated 131 cells of up to 8 atoms within a median 2.5% for equal paths and 5% for equal times, though a tenth were over about 20% off, and the worst 73%. The finer settings moved the mean transverse magnetoresistance at 100 T nm by a median 0.3% of itself and up to 20%, where it's over 0.001%. HSE06's k-mesh is twice as coarse as the others', and neither it nor the phonons' meshes were tested.", "lab_check": "Our Hall coefficients missed their lab check, which was fixed beforehand for equal paths. In 15 nonmagnetic compounds at room temperature, two of them silicides and none an aluminide, the main method's differed from the measured ones by a median 59%, with one sign wrong, and 5 of 14 elements' signs were wrong too. For equal times the compounds' differed by 57%, with no sign wrong. With the phonons' own scattering they differed by 39%, with no sign wrong, in the 14 that gave a value. Most of the measurements are of films or were read off figures, and three doubtful ones were left out. Other studies of three of our worst misses, which we looked for only afterwards, differ from those used by up to tenfold and lie nearer to ours, so these figures may overstate our errors up to twofold.", "series": ["Crystals in I4/mmm with 2 Ni, 2 Si and 1 X in the primitive cell: Hall coefficients", "Crystals in I4/mmm with 1 Sc, 2 Si and 2 X in the primitive cell: Hall coefficients"], "with_the_phonons'_scattering": {"method": "The linearised Boltzmann equation was solved at 295 K, at each functional's own 0 K lattice and without spin–orbit coupling, with harmonic phonons and their couplings from density-functional perturbation theory. It leaves out thermal expansion, anharmonicity, defects and all other scattering. The mean free path is ρλ over the resistivity, averaged over three axes.", "by_method": {"r²SCAN": {"Hall_coefficient_1e-10_m3_C": {"field along a": 1.06, "field along c": -0.907, "mean": 0.405}, "resistivity_uohm_cm": {"along a": 20.8, "along c": 10.8, "mean": 15.9}, "mean_free_path_nm": 5.66, "Hall_mobility_cm2_V_s": 2.5, "cell_lengths_A": [3.792, 3.792, 9.533]}}, "the_resistivity's_lab_check": "This method missed its lab check. At room temperature the main method differed from the measured phonon-limited resistivities of 10 compounds by a factor of 1.6 on average (7 too low). Studies of one compound can differ by 70%. It differed from 16 less certain values, most of which include defects' resistance, by a factor of 1.9 on average (15 too low)."}, "Hall_coefficient_at_295_K_for_assumed_scattering_1e-10_m3_C": {"r²SCAN": {"equal_mean_free_paths": {"field along a": 1.04, "field along c": -0.159, "mean": 0.64}, "equal_relaxation_times": {"field along a": 1.29, "field along c": -1.06, "mean": 0.506}}, "PBEsol": {"equal_mean_free_paths": {"field along a": 0.982, "field along c": -0.092, "mean": 0.624}, "equal_relaxation_times": {"field along a": 1.31, "field along c": -0.979, "mean": 0.547}}, "LAK": {"equal_mean_free_paths": {"field along a": 0.994, "field along c": -0.208, "mean": 0.593}, "equal_relaxation_times": {"field along a": 1.33, "field along c": -1.16, "mean": 0.497}}, "HSE06": {"equal_mean_free_paths": {"field along a": 1.07, "field along c": -0.103, "mean": 0.679}, "equal_relaxation_times": {"field along a": 1.12, "field along c": -0.697, "mean": 0.514}}}, "its_mean_for_equal_paths": {"sign": "All 4 methods with a value have it positive, though they share that assumption.", "range_across_methods_1e-10_m3_C": 0.086, "as_percent_of_their_mean_size": 14.0}, "from_that_mean": {"r²SCAN": {"sign": "as of holes", "Hall_density_1e22_per_cm3": 9.75, "Hall_density_per_atom": 1.34, "Hall_mobility_for_each_nm_of_path_cm2_V_s": 0.701}, "PBEsol": {"sign": "as of holes", "Hall_density_1e22_per_cm3": 10.0, "Hall_density_per_atom": 1.37, "Hall_mobility_for_each_nm_of_path_cm2_V_s": 0.687}, "LAK": {"sign": "as of holes", "Hall_density_1e22_per_cm3": 10.5, "Hall_density_per_atom": 1.44, "Hall_mobility_for_each_nm_of_path_cm2_V_s": 0.651}, "HSE06": {"sign": "as of holes", "Hall_density_1e22_per_cm3": 9.19, "Hall_density_per_atom": 1.26, "Hall_mobility_for_each_nm_of_path_cm2_V_s": 0.744}}, "by_band_in_r²SCAN_for_equal_paths": {"about": "The bands near the Fermi level, upwards in energy, but for those with next to no part. Two that a screw axis sticks together on a face of the zone count as one.", "bands": [{"percent_of_the_conductivity": 19.6, "part_of_the_mean_Hall_coefficient_1e-10_m3_C": 0.598}, {"percent_of_the_conductivity": 59.0, "part_of_the_mean_Hall_coefficient_1e-10_m3_C": 0.761}, {"percent_of_the_conductivity": 21.4, "part_of_the_mean_Hall_coefficient_1e-10_m3_C": -0.719}]}, "magnetoresistance": {"about": "The rise of the resistivity in a field, in % and to no finer than 0.001, for equal paths. It depends only on the field times the path. A mean is over fields and currents along x, y and z. These values have no lab check.", "transverse_mean": {"r²SCAN": {"100 T nm": 0.74, "1000 T nm": 25.0}, "PBEsol": {"100 T nm": 0.73, "1000 T nm": 25.0}, "LAK": {"100 T nm": 0.79, "1000 T nm": 26.0}, "HSE06": {"100 T nm": 0.71, "1000 T nm": 23.0}}, "longitudinal_mean": {"r²SCAN": {"100 T nm": 0.38, "1000 T nm": 12.0}, "PBEsol": {"100 T nm": 0.37, "1000 T nm": 11.0}, "LAK": {"100 T nm": 0.43, "1000 T nm": 13.0}, "HSE06": {"100 T nm": 0.36, "1000 T nm": 12.0}}, "in_r²SCAN_at_100_T_nm": {"field along x": {"current along x": 0.43, "current along y": 0.69, "current along z": 0.9}, "field along y": {"current along x": 0.69, "current along y": 0.43, "current along z": 0.9}, "field along z": {"current along x": 0.64, "current along y": 0.64, "current along z": 0.27}}}, "Fermi_surface": {"r²SCAN": {"rho_lambda_1e-16_ohm_m2": {"along a": 11.4, "along c": 6.54, "mean": 9.13}, "mean_speed_1e5_m_s": 4.85, "ballistic_conductance_1e15_S_m2": {"(001)": 0.981, "(100)": 0.73, "(110)": 0.689, "(101)": 0.778, "(111)": 0.719}}, "PBEsol": {"rho_lambda_1e-16_ohm_m2": {"along a": 11.2, "along c": 6.57, "mean": 9.08}, "mean_speed_1e5_m_s": 4.66, "ballistic_conductance_1e15_S_m2": {"(001)": 0.979, "(100)": 0.736, "(110)": 0.697, "(101)": 0.784, "(111)": 0.727}}, "LAK": {"rho_lambda_1e-16_ohm_m2": {"along a": 11.2, "along c": 6.61, "mean": 9.11}, "mean_speed_1e5_m_s": 4.68, "ballistic_conductance_1e15_S_m2": {"(001)": 0.976, "(100)": 0.737, "(110)": 0.692, "(101)": 0.782, "(111)": 0.722}}, "HSE06": {"rho_lambda_1e-16_ohm_m2": {"along a": 11.8, "along c": 6.25, "mean": 9.12}, "mean_speed_1e5_m_s": 6.5, "ballistic_conductance_1e15_S_m2": {"(001)": 1.01, "(100)": 0.711, "(110)": 0.674, "(101)": 0.769, "(111)": 0.705}}}, "at_0_K": {"Hall_coefficient_1e-10_m3_C": {"r²SCAN": {"equal_mean_free_paths": {"field along a": 1.25, "field along c": 0.024, "mean": 0.845}, "equal_relaxation_times": {"field along a": 1.29, "field along c": -1.04, "mean": 0.518}}}, "largest_change_of_a_component_with_finer_meshes_and_sheets_in_r²SCAN": {"equal_mean_free_paths": {"1e-10_m3_C": 0.001, "percent_of_the_largest_component": 0.1}, "equal_relaxation_times": {"1e-10_m3_C": 0.001, "percent_of_the_largest_component": 0.1}}}, "copper_calculated_likewise": {"Hall_coefficient_at_295_K_1e-10_m3_C": {"with_the_phonons'_scattering": {"r²SCAN": -0.399, "PBEsol": -0.389, "RPBE": -0.477}, "equal_mean_free_paths": {"r²SCAN": -0.357, "PBEsol": -0.358, "LAK": -0.35, "HSE06": -0.375}, "equal_relaxation_times": {"r²SCAN": -0.452, "PBEsol": -0.453, "LAK": -0.444, "HSE06": -0.472}}, "transverse_magnetoresistance_at_100_T_nm_percent": {"r²SCAN": 0.027, "PBEsol": 0.027, "LAK": 0.027, "HSE06": 0.028}}, "structure_in_r²SCAN": {"conventional_cell": {"lengths_A": [3.7924, 3.7924, 9.5328], "angles_deg": [90.0, 90.0, 90.0]}, "primitive_vectors_A": [[-1.8962, 1.8962, 4.7664], [1.8962, -1.8962, 4.7664], [1.8962, 1.8962, -4.7664]], "fractional_sites": [["Sc", 0.0, 0.0, 0.0], ["Si", 0.6217, 0.6217, 0.0], ["Si", 0.3783, 0.3783, 0.0], ["Ni", 0.25, 0.75, 0.5], ["Ni", 0.75, 0.25, 0.5]]}, "run_times": ["r²SCAN relaxation of the crystal, with a search for lower electronic states, in our DFT code (5 atoms): 309 s on 32 vCPUs (AMD EPYC).", "r²SCAN Fermi sheets at 295 K, with their orbits in a magnetic field, in our DFT code (5 atoms): 231 s on 16 vCPUs (AMD EPYC 9R45).", "r²SCAN Fermi sheets at 0 K, with their orbits in a magnetic field, in our DFT code, 2 runs (5 atoms): 40 to 58 s each on 16 vCPUs (AMD EPYC, Intel Xeon).", "PBEsol Fermi sheets at 295 K, with their orbits in a magnetic field, in our DFT code (5 atoms): 312 s on 16 vCPUs (AMD EPYC 9755).", "LAK Fermi sheets at 295 K, with their orbits in a magnetic field, in our DFT code (5 atoms): 104 s on 16 vCPUs (AMD EPYC).", "HSE06 Fermi sheets at 295 K, with their orbits in a magnetic field, in our DFT code (5 atoms): 449 s on 16 vCPUs (AMD EPYC 9755).", "r²SCAN phonons and their Hall coefficient, in our DFT code (5 atoms): 2,053 s on 32 vCPUs (AMD EPYC)."]}